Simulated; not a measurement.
{"formula": "SrCu2O2", "space_group": "I4_1/amd", "property": "point defect", "of": {"defect": "Sr vacancy"}, "method": {"name": "HSE06 supercell at one k-point, with the atoms held where r²SCAN left them after a search in PBEsol, and corrected for its size", "program": "VASP 6.6.1, with our DFT code for the band gap and the permittivities, and pydefect 0.10.1 for the correction", "known_error": "This sort of defect wasn't checked systematically, but donors' levels deeper than 0.1 eV were 0.3 eV from measured ones on average, and anion vacancies' 0.5 eV."}, "notes": ["Charges from +2 to −2 were calculated, in a supercell of 50 atoms whose images lie 9.8 Å apart. There, at one mean-value k-point, away from Γ, VASP relaxed ten defect structures with PBEsol, and then, with r²SCAN, the best at each charge that the defect held. A relaxation stops, often at its first step in the second functional, once it is predicted to gain under 4 meV more in the first or 8 meV in the second, and that gain is counted. One that runs out of steps may have up to 50 meV left. The size correction (after Kumagai and Oba) uses a static permittivity of 8.8 to 15.9 by axis.", "At a charge of 0 or above, the vacancy's holes can bond the anions around it in many ways. So further starting structures brought those anions together, or moved one towards the empty site. The most promising new structures, if any, were also relaxed in r²SCAN, and count where it finds them clearly lower. A still lower one isn't ruled out.", "The remaining notes are on the crystal's structure and ground state.", "r²SCAN binds monovalent Cu in oxides too weakly against divalent Cu and the metal, by about 0.1 eV for each Cu atom in our test against measurement. So it makes Cu₂O unstable against CuO and Cu, though the real one is stable.", "r²SCAN puts Cu's and Ag's filled d levels too high, so such a compound's gap is typically 0.8 to 1.5 eV too narrow, and can close."], "caution": "Some of these results are doubtful; see the notes after them.", "structure": {"origin_choice": 2, "cell": {"a": 5.459, "c": 9.795}, "sites": [["Sr", "4a", 0, 0.75, 0.125], ["Cu", "8d", 0, 0, 0.5], ["O", "8e", 0, 0.25, 0.1251]], "relaxed_in": "r²SCAN", "starting_structure": "a calculated one from the Materials Project"}, "values": {"host_band_gap_eV": 3.19, "stable_charges": [0, -1, -2], "further_charges_may_be_stable": true, "transition_levels": [{"charges": "0/-1", "above_valence_band_eV": null, "below_conduction_band_eV": null}, {"charges": "-1/-2", "above_valence_band_eV": null, "below_conduction_band_eV": null}]}, "ground_state": {"method": "r²SCAN", "program": "our DFT code", "energy_above_hull_meV_per_atom": 29, "magnetic_order": "none"}, "notes_on_the_results": {"notes": ["VASP then ran HSE06 on two of the defect's structures and on the perfect cell, with the atoms held. Those are the states that were stable in r²SCAN or might become so, and the hybrid hasn't tested any other charge. The valence-band top is the perfect cell's highest level, moved by r²SCAN's step from its k-point to the true top, and the gap of 3.2 eV is HSE06's by our DFT code.", "A carrier is widely spread in the hybrid. In so small a cell its exchange with itself and the size correction then make its level too deep, so that isn't settled. In our tests such acceptors came out 0.15 to 0.35 eV deeper than measured.", "As the Fermi level rises through the gap, the defect's charge goes from 0 to −1, then −2. (0/−1) isn't settled: at a charge of 0, a further hole may well be held like the one before it, but this method can't show by how much. (−1/−2) isn't settled, and came out 0.63 eV above the valence-band top and 2.56 eV below the conduction-band bottom. It isn't known whether the defect can turn positive.", "Counting from the valence-band top, the study from r²SCAN's energies, in the same gap, has (0/−1) not settled; (−1/−2) not settled. Not all of that study's levels are settled.", "At a charge of −2, its 6 nearest O (at first 2.45 to 2.73 Å away) move about 0.35 Å outwards. At a charge of −1, with one unpaired electron and 58% of the atoms' spin on four Cu, its 6 nearest O (at first 2.45 to 2.73 Å away) move about 0.35 Å outwards.", "At a charge of −1 a carrier has a wide orbital, which in so small a cell gains up to 0.18 eV too much by exchange with itself, so it may be bound that much less.", "HSE06 often makes so wide a gap too narrow, by a few tenths of an eV or, in the widest, by over 2 eV, so levels may lie further from one edge or both than is given, and one just inside the true gap may be missed."]}, "run_times": {"this_property": ["Our DFT code, r²SCAN single point (10 atoms, 75 k-points): 5 s on 4 vCPUs (Intel Xeon Platinum 8488C).", "Our DFT code, HSE06 single point (10 atoms, 75 k-points): 12 s on 16 vCPUs (AMD EPYC).", "Our DFT code, r²SCAN single point with band energies (10 atoms, 147 k-points, bands at 4 k-points): 7 s on 4 vCPUs (AMD EPYC).", "Our DFT code, r²SCAN DFPT Γ-point phonons, permittivity and Born charges with their ground state (10 atoms, 5×5×5 k-mesh, further k-points of its own for the field's response): 24 s on 16 vCPUs (AMD EPYC).", "pydefect, finite-size charge corrections, 8 runs: 2 s each on 4 vCPUs, summing to 16 s.", "Its runs, timed or not, include those on the perfect crystal, and the semilocal search for the defect's structures."]}}